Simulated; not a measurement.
{"formula": "La5AgAl4", "space_group": "P4/mmm", "property": "relaxed structure and formation energy", "method": {"name": "r²SCAN", "program": "dft", "known_error": "On alloys and other crystals with few anions or none in our tests, it missed measured formation enthalpies by 0.05 eV per atom and volumes by 1.5% on average. Its competing phases and elements may have used any of our builds. Put on one zero, their energies agreed within 0.13 meV per atom in nine of ten, but about one magnetic run in fifty ended in another state."}, "notes": ["The hull is built from a list of measured and predicted phases of these elements, in the same method. Most of those were relaxed by a learned potential and then loosely by DFT, which in a few left the potential's cell as it was.", "In our tests the cohesive energies of 22 transition metals missed by 0.4 eV per atom on average, and a compound carries its elements' errors in proportion.", "The states at the Fermi level are averaged over about 0.1 eV.", "A label such as La1 counts that element's sites, in the structure's order.", "The formation energy is relative to double hcp La, fcc Ag and fcc Al.", "Our list of phases has no other structure of this formula, so none was compared."], "values": {"formation_energy_eV_per_atom": -0.358, "energy_above_hull_meV_per_atom": 69, "cohesive_energy_eV_per_atom": 4.05, "band_gap_eV": 0.0, "states_at_fermi_level_per_eV_per_atom": 0.5, "unenhanced_sommerfeld_coefficient_mJ_per_K2_per_mol_of_atoms": 1.19, "density_g_per_cm3": 5.45, "volume_Å3_per_atom": 27.73, "magnetic_order": "none", "dimensions_of_bonding": 3, "is_polar": false, "nearest_neighbours_Å": {"La–Al": 3.27, "La–Ag": 3.35}, "neighbours": {"La1": "8 Al at 3.29 Å and 6 La (4 at 3.78 and 2 at 3.85 Å)", "La2": "8 Al (4 at 3.30 and 4 at 3.32 Å) and 6 La (4 at 3.78, 1 at 3.85 and 1 at 3.86 Å)", "La3": "4 Al at 3.27 Å, 4 Ag at 3.35 Å and 6 La (4 at 3.78, 1 at 3.86 and 1 at 4.03 Å)", "Ag": "8 La at 3.35 Å and 4 Ag at 3.78 Å", "Al1": "8 La (4 at 3.29 and 4 at 3.30 Å)", "Al2": "8 La (4 at 3.27 and 4 at 3.32 Å)"}, "shortest_distances_of_other_pairs_Å": {"Al–Al": 3.78, "Ag–Al": 3.9}, "lowest_mixture_of_other_formulas": [{"formula": "LaAl", "space_group": "Cmcm", "share_of_atoms": 0.8, "formation_energy_eV_per_atom": -0.466, "structure_is_from": "the Materials Project"}, {"formula": "LaAg", "space_group": "Pnma", "share_of_atoms": 0.2, "formation_energy_eV_per_atom": -0.268, "structure_is_by_analogy": true}], "energy_above_that_mixture_meV_per_atom": 69}, "structure": {"cell": {"a": 3.776, "c": 19.447}, "sites": [["La", "1a", 0, 0, 0], ["La", "2g", 0, 0, 0.198], ["La", "2g", 0, 0, 0.3963], ["Ag", "1d", 0.5, 0.5, 0.5], ["Al", "2h", 0.5, 0.5, 0.0986], ["Al", "2h", 0.5, 0.5, 0.2995]], "relaxed_in": "r²SCAN", "before_relaxation": {"source": "a calculated one from the Alexandria database", "space_group": "P4/mmm", "cell": {"a": 3.78, "c": 19.287}, "sites": [["La", "1a", 0, 0, 0], ["La", "2g", 0, 0, 0.1976], ["La", "2g", 0, 0, 0.3947], ["Ag", "1d", 0.5, 0.5, 0.5], ["Al", "2h", 0.5, 0.5, 0.0986], ["Al", "2h", 0.5, 0.5, 0.2981]]}}, "notes_on_the_results": {"notes": ["DFT reaches this structure both by itself and after a learned potential has taken the relaxation's first steps. No distortion of lower symmetry was looked for, except any that an order of spins or orbitals brings, so the crystal may be unstable against one.", "No lower state came from starting with parallel or opposed spins."]}, "run_times": {"relaxation_and_ground_state": ["The learned potential PET-MAD, first guess at the structure, which DFT may not use (10 atoms): 13 s on 4 vCPUs (AMD EPYC).", "r²SCAN single point, 11 runs (10 atoms): from 11 s (162 k-points, light settings) to 31 s (128 k-points, spin-polarised, light settings) on 4 vCPUs (AMD EPYC), summing to 3.3 min.", "r²SCAN single point, 4 runs (20 atoms, spin-polarised, light settings): from 12 s (64 k-points) to 26 s (98 k-points) on 16 vCPUs (AMD EPYC), summing to 76 s.", "r²SCAN relaxation, 3 runs (10 atoms, 144 k-points): from 7 s (2 steps) to 32 s (spin-polarised, 9 steps) on 16 vCPUs (AMD EPYC), summing to 67 s.", "r²SCAN relaxation (10 atoms, 50 k-points, 4 steps): 14 s on 4 vCPUs (AMD EPYC).", "r²SCAN single point with band energies (10 atoms, 162 k-points, bands at 111 k-points): 11 s on 16 vCPUs (AMD EPYC).", "Together these used 56 vCPU-minutes."]}}